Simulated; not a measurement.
{"material": "amorphous Ga₀.₈Si₀.₂O₁.₆ on 4H-SiC", "family": "amorphous insulators on GaN and silicon carbide", "design": {"channel": "4H-SiC", "host": "Ga", "guest": "Si", "share": 0.2, "nitrogen": 0}, "what": "one periodic stack of amorphous Ga₀.₈Si₀.₂O₁.₆ and 4H-SiC(0001), with two interfaces", "formula": "Ga36C120H24O84Si129", "method": "Quenched from the melt with the learned potential PET-MAD, and partly relaxed in r²SCAN with the channel's inner planes held. The barriers use this stack's line-up, HSE06 edges for the channel, and dielectric-dependent PBE0 edges for the vibrating glass. The channel is two mirrored halves, whose backs are capped with hydrogen and face each other across a gap.", "check_against_measurements": {"summary": "Barriers for holes were compared with 18 photoemission values from three groups, mostly of simple oxides on GaN. A change of insulator within one group's values was 0.63 eV off, against 1.03 eV for predicting no change, but among the metal oxides alone it was hardly better than predicting no change. Barriers for electrons failed the same check (1.6 eV off, no better than no change), and oxynitrides, the interface's own dipole and the other properties are unchecked.", "properties": {"barrier for holes": {"bar": "missed, with an error in a change of 0.63 eV, where 0.5 was allowed and predicting no change gives 1.03", "least_change_taken_as_resolved": "0.65 eV"}}, "failed": {"barrier for electrons": "an error in a change of 1.63 eV, against a bar of 0.50 and 1.60 for predicting no change"}}, "known_limit": "Against 12 measured cases on GaN and SiC, ten of this method's conduction edges were within about 0.8 eV, as often high as low. MgO's was about 3 eV too low, and that of an oxide of Al and Ti 1.5 eV too high. So a change in the barrier for electrons between insulators was no better than predicting none.", "caveats": ["By our own rule, a cell is partly crystallised if its cations' strongest Bragg peak is over half a perfect crystal's. Glassy ones have 0.15 to 0.4 of it, and some lie between.", "The hybrid's gaps of these glasses can miss those of real films by about 2 eV either way. Silica's is 9.9 eV against a measured 8.9 (Afanas'ev and Stesmans, 2000), and MgO's barriers on GaN are 2.3 eV for holes and 0.1 for electrons, against a measured 1.2 and 2.8 (Supardan and colleagues, 2019)."], "quench_ps": 13.8, "partly_crystallised": false, "strongest_bragg_peak_of_the_cations": 0.244, "barriers_ev": {"electrons": -0.399, "holes": 2.904}, "r2scan_gap_at_one_k_point_ev": 2.138, "largest_force_left_ev_angstrom": 0.062, "structure_from_learned_potential": {"lattice_angstrom": [[9.228, 5.328, 0.0], [-9.228, 5.328, 0.0], [0.0, 0.0, 47.075]], "sites_fractional": [["Si", 0.002, 0.5049, 0.582], ["Si", 0.1682, 0.8399, 0.5811], ["Si", 0.004, 0.0027, 0.5823], ["Si", 0.1616, 0.3337, 0.5817], ["Si", 0.3332, 0.6745, 0.5846], ["Si", 0.3337, 0.1752, 0.5832], ["Si", 0.4993, 0.5015, 0.5836], ["Si", 0.6675, 0.8366, 0.5834], ["Si", 0.4999, 0.0027, 0.5805], ["Si", 0.665, 0.3327, 0.5811], ["Si", 0.8344, 0.6699, 0.583], ["Si", 0.8297, 0.1689, 0.5809], ["C", 0.1683, 0.6717, 0.5689], ["C", 0.3351, 0.0078, 0.5689], ["C", 0.1674, 0.1693, 0.5687], ["C", 0.3326, 0.5046, 0.5707], ["C", 0.5008, 0.8355, 0.5694], ["C", 0.4999, 0.3371, 0.569], ["C", 0.6654, 0.6681, 0.5699], ["C", 0.8351, 0.0026, 0.5695], ["C", 0.6647, 0.1677, 0.5668], ["C", 0.8328, 0.5021, 0.5696], ["C", 0.0002, 0.8352, 0.5683], ["C", 0.9973, 0.336, 0.5684], ["Si", 0.1672, 0.6674, 0.5289], ["Si", 0.3337, 0.002, 0.5286], ["Si", 0.1668, 0.1667, 0.5287], ["Si", 0.3336, 0.5015, 0.5296], ["Si", 0.5001, 0.8332, 0.529], ["Si", 0.4997, 0.3339, 0.5288], ["Si", 0.6661, 0.6667, 0.5293], ["Si", 0.8336, 0.0002, 0.529], ["Si", 0.6662, 0.1666, 0.5278], ["Si", 0.8333, 0.5006, 0.529], ["Si", 0.9998, 0.8334, 0.5286], ["Si", 0.9994, 0.3337, 0.5285], ["C", 0.1667, 0.5, 0.5154], ["C", 0.3333, 0.8333, 0.5154], ["C", 0.1667, 1.0, 0.5154], ["C", 0.3333, 0.3333, 0.5154], ["C", 0.5, 0.6667, 0.5154], ["C", 0.5, 0.1667, 0.5154], ["C", 0.6667, 0.5, 0.5154], ["C", 0.8333, 0.8333, 0.5154], ["C", 0.6667, 1.0, 0.5154], ["C", 0.8333, 0.3333, 0.5154], ["C", 0.0, 0.6667, 0.5154], ["C", 0.0, 0.1667, 0.5154], ["Si", 0.1667, 0.5, 0.4752], ["Si", 0.3333, 0.8333, 0.4752], ["Si", 0.1667, 1.0, 0.4752], ["Si", 0.3333, 0.3333, 0.4752], ["Si", 0.5, 0.6667, 0.4752], ["Si", 0.5, 0.1667, 0.4752], ["Si", 0.6667, 0.5, 0.4752], ["Si", 0.8333, 0.8333, 0.4752], ["Si", 0.6667, 1.0, 0.4752], ["Si", 0.8333, 0.3333, 0.4752], ["Si", 0.0, 0.6667, 0.4752], ["Si", 0.0, 0.1667, 0.4752], ["C", 0.1667, 0.6667, 0.4618], ["C", 0.3333, 0.0, 0.4618], ["C", 0.1667, 0.1667, 0.4618], ["C", 0.3333, 0.5, 0.4618], ["C", 0.5, 0.8333, 0.4618], ["C", 0.5, 0.3333, 0.4618], ["C", 0.6667, 0.6667, 0.4618], ["C", 0.8333, 0.0, 0.4618], ["C", 0.6667, 0.1667, 0.4618], ["C", 0.8333, 0.5, 0.4618], ["C", 0.0, 0.8333, 0.4618], ["C", 0.0, 0.3333, 0.4618], ["Si", 0.1667, 0.6667, 0.4217], ["Si", 0.3333, 0.0, 0.4217], ["Si", 0.1667, 0.1667, 0.4217], ["Si", 0.3333, 0.5, 0.4217], ["Si", 0.5, 0.8333, 0.4217], ["Si", 0.5, 0.3333, 0.4217], ["Si", 0.6667, 0.6667, 0.4217], ["Si", 0.8333, 0.0, 0.4217], ["Si", 0.6667, 0.1667, 0.4217], ["Si", 0.8333, 0.5, 0.4217], ["Si", 0.0, 0.8333, 0.4217], ["Si", 0.0, 0.3333, 0.4217], ["C", 1.0, 0.5, 0.4084], ["C", 0.1667, 0.8333, 0.4084], ["C", 0.0, 0.0, 0.4084], ["C", 0.1667, 0.3333, 0.4084], ["C", 0.3333, 0.6667, 0.4084], ["C", 0.3333, 0.1667, 0.4084], ["C", 0.5, 0.5, 0.4084], ["C", 0.6667, 0.8333, 0.4084], ["C", 0.5, 1.0, 0.4084], ["C", 0.6667, 0.3333, 0.4084], ["C", 0.8333, 0.6667, 0.4084], ["C", 0.8333, 0.1667, 0.4084], ["Si", 1.0, 0.5, 0.3682], ["Si", 0.1667, 0.8333, 0.3682], ["Si", 0.0, 0.0, 0.3682], ["Si", 0.1667, 0.3333, 0.3682], ["Si", 0.3333, 0.6667, 0.3682], ["Si", 0.3333, 0.1667, 0.3682], ["Si", 0.5, 0.5, 0.3682], ["Si", 0.6667, 0.8333, 0.3682], ["Si", 0.5, 1.0, 0.3682], ["Si", 0.6667, 0.3333, 0.3682], ["Si", 0.8333, 0.6667, 0.3682], ["Si", 0.8333, 0.1667, 0.3682], ["C", 0.1667, 0.6667, 0.3548], ["C", 0.3333, 0.0, 0.3548], ["C", 0.1667, 0.1667, 0.3548], ["C", 0.3333, 0.5, 0.3548], ["C", 0.5, 0.8333, 0.3548], ["C", 0.5, 0.3333, 0.3548], ["C", 0.6667, 0.6667, 0.3548], ["C", 0.8333, 0.0, 0.3548], ["C", 0.6667, 0.1667, 0.3548], ["C", 0.8333, 0.5, 0.3548], ["C", 0.0, 0.8333, 0.3548], ["C", 0.0, 0.3333, 0.3548], ["H", 0.1667, 0.6667, 0.3321], ["H", 0.3333, 0.0, 0.3321], ["H", 0.1667, 0.1667, 0.3321], ["H", 0.3333, 0.5, 0.3321], ["H", 0.5, 0.8333, 0.3321], ["H", 0.5, 0.3333, 0.3321], ["H", 0.6667, 0.6667, 0.3321], ["H", 0.8333, 0.0, 0.3321], ["H", 0.6667, 0.1667, 0.3321], ["H", 0.8333, 0.5, 0.3321], ["H", 0.0, 0.8333, 0.3321], ["H", 0.0, 0.3333, 0.3321], ["Si", 0.0029, 0.5017, 0.0026], ["Si", 0.1675, 0.8327, 0.9998], ["Si", 0.0004, 0.0008, 0.0007], ["Si", 0.1659, 0.3342, 0.0019], ["Si", 0.3338, 0.6703, 0.9998], ["Si", 0.334, 0.1674, 0.9991], ["Si", 0.503, 0.508, 0.9978], ["Si", 0.6676, 0.8368, 0.9993], ["Si", 0.5007, 0.0054, 0.9987], ["Si", 0.6673, 0.3368, 0.0002], ["Si", 0.8368, 0.6732, 0.0016], ["Si", 0.8307, 0.1683, 0.9985], ["C", 0.1682, 0.6684, 0.0143], ["C", 0.3333, 0.0018, 0.0129], ["C", 0.1679, 0.1678, 0.0132], ["C", 0.3344, 0.5028, 0.0128], ["C", 0.5005, 0.8374, 0.0126], ["C", 0.4993, 0.337, 0.0119], ["C", 0.6683, 0.67, 0.0133], ["C", 0.8345, 0.0035, 0.0128], ["C", 0.6667, 0.1696, 0.0131], ["C", 0.8351, 0.5038, 0.0138], ["C", 0.0028, 0.8368, 0.0139], ["C", 0.9986, 0.3329, 0.0139], ["Si", 0.1674, 0.6673, 0.0539], ["Si", 0.3336, 0.0004, 0.0531], ["Si", 0.1671, 0.1666, 0.0536], ["Si", 0.3341, 0.5009, 0.0532], ["Si", 0.5001, 0.8343, 0.0529], ["Si", 0.4996, 0.334, 0.0528], ["Si", 0.6665, 0.667, 0.0533], ["Si", 0.8332, 0.0006, 0.0531], ["Si", 0.6665, 0.1667, 0.0531], ["Si", 0.8333, 0.5005, 0.0539], ["Si", 0.0006, 0.834, 0.0538], ["Si", 0.9993, 0.3327, 0.0539], ["C", 0.1667, 0.5, 0.0667], ["C", 0.3333, 0.8333, 0.0667], ["C", 0.1667, 1.0, 0.0667], ["C", 0.3333, 0.3333, 0.0667], ["C", 0.5, 0.6667, 0.0667], ["C", 0.5, 0.1667, 0.0667], ["C", 0.6667, 0.5, 0.0667], ["C", 0.8333, 0.8333, 0.0667], ["C", 0.6667, 1.0, 0.0667], ["C", 0.8333, 0.3333, 0.0667], ["C", 0.0, 0.6667, 0.0667], ["C", 0.0, 0.1667, 0.0667], ["Si", 0.1667, 0.5, 0.107], ["Si", 0.3333, 0.8333, 0.107], ["Si", 0.1667, 1.0, 0.107], ["Si", 0.3333, 0.3333, 0.107], ["Si", 0.5, 0.6667, 0.107], ["Si", 0.5, 0.1667, 0.107], ["Si", 0.6667, 0.5, 0.107], ["Si", 0.8333, 0.8333, 0.107], ["Si", 0.6667, 1.0, 0.107], ["Si", 0.8333, 0.3333, 0.107], ["Si", 0.0, 0.6667, 0.107], ["Si", 0.0, 0.1667, 0.107], ["C", 0.1667, 0.6667, 0.1204], ["C", 0.3333, 0.0, 0.1204], ["C", 0.1667, 0.1667, 0.1204], ["C", 0.3333, 0.5, 0.1204], ["C", 0.5, 0.8333, 0.1204], ["C", 0.5, 0.3333, 0.1204], ["C", 0.6667, 0.6667, 0.1204], ["C", 0.8333, 0.0, 0.1204], ["C", 0.6667, 0.1667, 0.1204], ["C", 0.8333, 0.5, 0.1204], ["C", 0.0, 0.8333, 0.1204], ["C", 0.0, 0.3333, 0.1204], ["Si", 0.1667, 0.6667, 0.1605], ["Si", 0.3333, 0.0, 0.1605], ["Si", 0.1667, 0.1667, 0.1605], ["Si", 0.3333, 0.5, 0.1605], ["Si", 0.5, 0.8333, 0.1605], ["Si", 0.5, 0.3333, 0.1605], ["Si", 0.6667, 0.6667, 0.1605], ["Si", 0.8333, 0.0, 0.1605], ["Si", 0.6667, 0.1667, 0.1605], ["Si", 0.8333, 0.5, 0.1605], ["Si", 0.0, 0.8333, 0.1605], ["Si", 0.0, 0.3333, 0.1605], ["C", 1.0, 0.5, 0.1737], ["C", 0.1667, 0.8333, 0.1737], ["C", 0.0, 0.0, 0.1737], ["C", 0.1667, 0.3333, 0.1737], ["C", 0.3333, 0.6667, 0.1737], ["C", 0.3333, 0.1667, 0.1737], ["C", 0.5, 0.5, 0.1737], ["C", 0.6667, 0.8333, 0.1737], ["C", 0.5, 1.0, 0.1737], ["C", 0.6667, 0.3333, 0.1737], ["C", 0.8333, 0.6667, 0.1737], ["C", 0.8333, 0.1667, 0.1737], ["Si", 1.0, 0.5, 0.2139], ["Si", 0.1667, 0.8333, 0.2139], ["Si", 0.0, 0.0, 0.2139], ["Si", 0.1667, 0.3333, 0.2139], ["Si", 0.3333, 0.6667, 0.2139], ["Si", 0.3333, 0.1667, 0.2139], ["Si", 0.5, 0.5, 0.2139], ["Si", 0.6667, 0.8333, 0.2139], ["Si", 0.5, 1.0, 0.2139], ["Si", 0.6667, 0.3333, 0.2139], ["Si", 0.8333, 0.6667, 0.2139], ["Si", 0.8333, 0.1667, 0.2139], ["C", 0.1667, 0.6667, 0.2273], ["C", 0.3333, 0.0, 0.2273], ["C", 0.1667, 0.1667, 0.2273], ["C", 0.3333, 0.5, 0.2273], ["C", 0.5, 0.8333, 0.2273], ["C", 0.5, 0.3333, 0.2273], ["C", 0.6667, 0.6667, 0.2273], ["C", 0.8333, 0.0, 0.2273], ["C", 0.6667, 0.1667, 0.2273], ["C", 0.8333, 0.5, 0.2273], ["C", 0.0, 0.8333, 0.2273], ["C", 0.0, 0.3333, 0.2273], ["H", 0.1667, 0.6667, 0.2501], ["H", 0.3333, 0.0, 0.2501], ["H", 0.1667, 0.1667, 0.2501], ["H", 0.3333, 0.5, 0.2501], ["H", 0.5, 0.8333, 0.2501], ["H", 0.5, 0.3333, 0.2501], ["H", 0.6667, 0.6667, 0.2501], ["H", 0.8333, 0.0, 0.2501], ["H", 0.6667, 0.1667, 0.2501], ["H", 0.8333, 0.5, 0.2501], ["H", 0.0, 0.8333, 0.2501], ["H", 0.0, 0.3333, 0.2501], ["O", 0.3041, 0.9822, 0.6627], ["O", 0.903, 0.9505, 0.8672], ["O", 0.2696, 0.0206, 0.762], ["O", 0.5003, 0.0164, 0.9642], ["Ga", 0.1938, 0.9634, 0.898], ["O", 0.6527, 0.3036, 0.6156], ["O", 0.0701, 0.0473, 0.9142], ["O", 0.8116, 0.9924, 0.7052], ["O", 0.1313, 0.4928, 0.664], ["O", 0.2563, 0.3321, 0.9177], ["O", 0.5066, 0.3047, 0.7686], ["Si", 0.5856, 0.4821, 0.7793], ["Ga", 0.6117, 0.237, 0.7422], ["O", 0.323, 0.6655, 0.9651], ["Ga", 0.4684, 0.1321, 0.6777], ["O", 0.5658, 0.4989, 0.8127], ["Ga", 0.7253, 0.848, 0.8895], ["Si", 0.0858, 0.2116, 0.7979], ["O", 0.3283, 0.3057, 0.7236], ["Ga", 0.8423, 0.5098, 0.9522], ["O", 0.3946, 0.8371, 0.8584], ["Ga", 0.5787, 0.6962, 0.7302], ["O", 0.5317, 0.8315, 0.7362], ["O", 0.7704, 0.7301, 0.7225], ["Ga", 0.7861, 0.1763, 0.9271], ["O", 0.4807, 0.3111, 0.6667], ["O", 0.7558, 0.2659, 0.7648], ["O", 0.9395, 0.8642, 0.666], ["O", 0.3544, 0.1541, 0.9074], ["O", 0.4812, 0.0821, 0.7161], ["O", 0.2959, 0.3815, 0.6611], ["O", 0.8416, 0.6839, 0.6174], ["O", 0.0076, 0.9909, 0.6171], ["O", 0.0148, 0.757, 0.7629], ["O", 0.8541, 0.6786, 0.966], ["O", 0.1792, 0.5881, 0.9185], ["O", 0.9416, 0.5636, 0.7189], ["Ga", 0.4534, 0.0978, 0.9344], ["Ga", 0.1777, 0.1787, 0.9444], ["O", 0.7576, 0.5481, 0.7734], ["O", 0.5277, 0.7558, 0.9084], ["Ga", 0.3138, 0.2039, 0.7565], ["O", 0.5231, 0.5568, 0.758], ["O", 0.114, 0.7183, 0.6589], ["Ga", 0.9364, 0.6385, 0.8865], ["O", 0.3268, 0.9178, 0.9169], ["O", 0.5371, 0.4301, 0.9091], ["O", 0.5115, 0.0144, 0.616], ["Ga", 0.4419, 0.711, 0.8724], ["Si", 0.0252, 0.5499, 0.6497], ["O", 0.1477, 0.3187, 0.6152], ["O", 0.1518, 0.3203, 0.9666], ["O", 0.6317, 0.1494, 0.6621], ["O", 0.5086, 0.5284, 0.9636], ["Si", 0.375, 0.3154, 0.8992], ["Ga", 0.4242, 0.8767, 0.7147], ["Ga", 0.216, 0.7798, 0.8462], ["Ga", 0.0969, 0.3088, 0.6516], ["Ga", 0.2586, 0.7601, 0.9402], ["Ga", 0.2453, 0.3661, 0.8484], ["Ga", 0.3274, 0.578, 0.6814], ["O", 0.0563, 0.2411, 0.7073], ["O", 0.7909, 0.0408, 0.9034], ["O", 0.159, 0.7729, 0.8107], ["Ga", 0.9112, 0.8984, 0.7041], ["O", 0.9424, 0.2259, 0.794], ["O", 0.0135, 0.0013, 0.9654], ["O", 0.8315, 0.1745, 0.9643], ["Ga", 0.8484, 0.6364, 0.7412], ["O", 0.8791, 0.7334, 0.8249], ["O", 0.6352, 0.207, 0.9144], ["O", 0.1618, 0.819, 0.9655], ["O", 0.801, 0.1682, 0.6153], ["Ga", 0.8124, 0.4033, 0.6965], ["Ga", 0.4873, 0.41, 0.7014], ["Ga", 0.1102, 0.436, 0.9434], ["O", 0.5039, 0.5883, 0.6951], ["O", 0.6188, 0.7214, 0.8589], ["Ga", 0.9792, 0.124, 0.8886], ["O", 0.0564, 0.0636, 0.8123], ["Si", 0.9132, 0.349, 0.7797], ["O", 0.0127, 0.5122, 0.6163], ["O", 0.0, 0.4964, 0.9671], ["O", 0.6769, 0.8396, 0.6182], ["O", 0.1894, 0.8627, 0.6153], ["Ga", 0.3223, 0.826, 0.6438], ["O", 0.8053, 0.2402, 0.7086], ["O", 0.3265, 0.1629, 0.9636], ["O", 0.3345, 0.1999, 0.6187], ["O", 0.0814, 0.9297, 0.719], ["O", 0.2202, 0.3543, 0.8114], ["O", 0.6723, 0.8385, 0.9653], ["Si", 0.6579, 0.1634, 0.6288], ["O", 0.6445, 0.3861, 0.7146], ["Ga", 0.5838, 0.6872, 0.9397], ["O", 0.68, 0.3532, 0.9657], ["Ga", 0.0052, 0.9222, 0.8384], ["O", 0.7553, 0.529, 0.8677], ["Ga", 0.6897, 0.6148, 0.8402], ["O", 0.1532, 0.223, 0.7651], ["O", 0.7641, 0.7534, 0.9189], ["Ga", 0.1017, 0.4683, 0.8845], ["Si", 0.8913, 0.1614, 0.6963], ["O", 0.9198, 0.1739, 0.6621], ["O", 0.3361, 0.6971, 0.619], ["O", 0.93, 0.4706, 0.8017], ["O", 0.248, 0.5396, 0.7185], ["Ga", 0.1172, 0.5901, 0.7325], ["Ga", 0.6713, 0.3866, 0.8978], ["O", 0.053, 0.4294, 0.7562], ["Ga", 0.1084, 0.8907, 0.6486], ["O", 0.232, 0.7939, 0.7319], ["Ga", 0.9727, 0.6582, 0.8011], ["O", 0.3566, 0.3062, 0.8653], ["O", 0.0641, 0.6048, 0.8666], ["Si", 0.1513, 0.8846, 0.7446], ["O", 0.2845, 0.5331, 0.8671], ["O", 0.8519, 0.4926, 0.9146], ["O", 0.0599, 0.2851, 0.8661], ["O", 0.8629, 0.4649, 0.6613], ["O", 0.1508, 0.9121, 0.8602], ["O", 0.3903, 0.78, 0.6783], ["Ga", 0.1716, 0.3514, 0.7349], ["O", 0.0318, 0.787, 0.9124], ["Ga", 0.8336, 0.8403, 0.6329], ["Ga", 0.9373, 0.8496, 0.938], ["Si", 0.3961, 0.343, 0.6395], ["O", 0.4925, 0.4817, 0.619], ["O", 0.9789, 0.3169, 0.9156]]}, "structure_after_r2scan": {"lattice_angstrom": [[9.228, 5.328, 0.0], [-9.228, 5.328, 0.0], [0.0, 0.0, 47.075]], "sites_fractional": [["Si", 0.0015, 0.5019, 0.5814], ["Si", 0.1667, 0.8357, 0.5817], ["Si", 0.0028, 0.0028, 0.5818], ["Si", 0.1631, 0.3322, 0.5803], ["Si", 0.3333, 0.6698, 0.5838], ["Si", 0.3321, 0.1694, 0.5824], ["Si", 0.4982, 0.4962, 0.584], ["Si", 0.6682, 0.8346, 0.5839], ["Si", 0.5011, 0.0011, 0.581], ["Si", 0.6652, 0.3315, 0.581], ["Si", 0.8351, 0.6692, 0.5833], ["Si", 0.8317, 0.1684, 0.5808], ["C", 0.1679, 0.6689, 0.5689], ["C", 0.3343, 0.0031, 0.5693], ["C", 0.1676, 0.1674, 0.568], ["C", 0.3343, 0.5022, 0.5702], ["C", 0.501, 0.8338, 0.5697], ["C", 0.4995, 0.3337, 0.569], ["C", 0.6646, 0.665, 0.5705], ["C", 0.8338, 0.0015, 0.5692], ["C", 0.6657, 0.1667, 0.5671], ["C", 0.8329, 0.5009, 0.5697], ["C", 0.0004, 0.8344, 0.5685], ["C", 0.998, 0.3344, 0.568], ["Si", 0.1671, 0.667, 0.5288], ["Si", 0.3335, 0.0009, 0.5288], ["Si", 0.1668, 0.1662, 0.5284], ["Si", 0.3343, 0.5011, 0.5293], ["Si", 0.5004, 0.833, 0.5291], ["Si", 0.4997, 0.3335, 0.5288], ["Si", 0.6658, 0.666, 0.5296], ["Si", 0.8332, 1.0, 0.5289], ["Si", 0.6664, 0.1664, 0.5279], ["Si", 0.8332, 0.5005, 0.529], ["Si", 1.0, 0.8332, 0.5287], ["Si", 0.9993, 0.3333, 0.5283], ["C", 0.1667, 0.5, 0.5154], ["C", 0.3333, 0.8333, 0.5154], ["C", 0.1667, 1.0, 0.5154], ["C", 0.3333, 0.3333, 0.5154], ["C", 0.5, 0.6667, 0.5154], ["C", 0.5, 0.1667, 0.5154], ["C", 0.6667, 0.5, 0.5154], ["C", 0.8333, 0.8333, 0.5154], ["C", 0.6667, 1.0, 0.5154], ["C", 0.8333, 0.3333, 0.5154], ["C", 0.0, 0.6667, 0.5154], ["C", 0.0, 0.1667, 0.5154], ["Si", 0.1667, 0.5, 0.4752], ["Si", 0.3333, 0.8333, 0.4752], ["Si", 0.1667, 1.0, 0.4752], ["Si", 0.3333, 0.3333, 0.4752], ["Si", 0.5, 0.6667, 0.4752], ["Si", 0.5, 0.1667, 0.4752], ["Si", 0.6667, 0.5, 0.4752], ["Si", 0.8333, 0.8333, 0.4752], ["Si", 0.6667, 1.0, 0.4752], ["Si", 0.8333, 0.3333, 0.4752], ["Si", 0.0, 0.6667, 0.4752], ["Si", 0.0, 0.1667, 0.4752], ["C", 0.1667, 0.6667, 0.4618], ["C", 0.3333, 0.0, 0.4618], ["C", 0.1667, 0.1667, 0.4618], ["C", 0.3333, 0.5, 0.4618], ["C", 0.5, 0.8333, 0.4618], ["C", 0.5, 0.3333, 0.4618], ["C", 0.6667, 0.6667, 0.4618], ["C", 0.8333, 0.0, 0.4618], ["C", 0.6667, 0.1667, 0.4618], ["C", 0.8333, 0.5, 0.4618], ["C", 0.0, 0.8333, 0.4618], ["C", 0.0, 0.3333, 0.4618], ["Si", 0.1667, 0.6667, 0.4217], ["Si", 0.3333, 0.0, 0.4217], ["Si", 0.1667, 0.1667, 0.4217], ["Si", 0.3333, 0.5, 0.4217], ["Si", 0.5, 0.8333, 0.4217], ["Si", 0.5, 0.3333, 0.4217], ["Si", 0.6667, 0.6667, 0.4217], ["Si", 0.8333, 0.0, 0.4217], ["Si", 0.6667, 0.1667, 0.4217], ["Si", 0.8333, 0.5, 0.4217], ["Si", 0.0, 0.8333, 0.4217], ["Si", 0.0, 0.3333, 0.4217], ["C", 1.0, 0.5, 0.4084], ["C", 0.1667, 0.8333, 0.4084], ["C", 0.0, 0.0, 0.4084], ["C", 0.1667, 0.3333, 0.4084], ["C", 0.3333, 0.6667, 0.4084], ["C", 0.3333, 0.1667, 0.4084], ["C", 0.5, 0.5, 0.4084], ["C", 0.6667, 0.8333, 0.4084], ["C", 0.5, 1.0, 0.4084], ["C", 0.6667, 0.3333, 0.4084], ["C", 0.8333, 0.6667, 0.4084], ["C", 0.8333, 0.1667, 0.4084], ["Si", 1.0, 0.5, 0.3682], ["Si", 0.1667, 0.8333, 0.3682], ["Si", 0.0, 0.0, 0.3682], ["Si", 0.1667, 0.3333, 0.3682], ["Si", 0.3333, 0.6667, 0.3682], ["Si", 0.3333, 0.1667, 0.3682], ["Si", 0.5, 0.5, 0.3682], ["Si", 0.6667, 0.8333, 0.3682], ["Si", 0.5, 1.0, 0.3682], ["Si", 0.6667, 0.3333, 0.3682], ["Si", 0.8333, 0.6667, 0.3682], ["Si", 0.8333, 0.1667, 0.3682], ["C", 0.1667, 0.6667, 0.3548], ["C", 0.3333, 0.0, 0.3548], ["C", 0.1667, 0.1667, 0.3548], ["C", 0.3333, 0.5, 0.3548], ["C", 0.5, 0.8333, 0.3548], ["C", 0.5, 0.3333, 0.3548], ["C", 0.6667, 0.6667, 0.3548], ["C", 0.8333, 0.0, 0.3548], ["C", 0.6667, 0.1667, 0.3548], ["C", 0.8333, 0.5, 0.3548], ["C", 0.0, 0.8333, 0.3548], ["C", 0.0, 0.3333, 0.3548], ["H", 0.1667, 0.6667, 0.3321], ["H", 0.3333, 0.0, 0.3321], ["H", 0.1667, 0.1667, 0.3321], ["H", 0.3333, 0.5, 0.3321], ["H", 0.5, 0.8333, 0.3321], ["H", 0.5, 0.3333, 0.3321], ["H", 0.6667, 0.6667, 0.3321], ["H", 0.8333, 0.0, 0.3321], ["H", 0.6667, 0.1667, 0.3321], ["H", 0.8333, 0.5, 0.3321], ["H", 0.0, 0.8333, 0.3321], ["H", 0.0, 0.3333, 0.3321], ["Si", 0.0008, 0.4982, 0.0029], ["Si", 0.1664, 0.8289, 0.9994], ["Si", 0.9984, 0.9962, 0.0005], ["Si", 0.1654, 0.3294, 0.0016], ["Si", 0.3335, 0.6663, 1.0], ["Si", 0.3317, 0.1628, 0.9992], ["Si", 0.5014, 0.5021, 0.9981], ["Si", 0.6658, 0.8325, 0.9991], ["Si", 0.4993, 0.9999, 0.9989], ["Si", 0.6635, 0.3305, 0.0004], ["Si", 0.8352, 0.668, 0.0019], ["Si", 0.8302, 0.1644, 0.9985], ["C", 0.1669, 0.665, 0.014], ["C", 0.3323, 0.9976, 0.0127], ["C", 0.1657, 0.1634, 0.0133], ["C", 0.3332, 0.4984, 0.0127], ["C", 0.5001, 0.8336, 0.0128], ["C", 0.4973, 0.3323, 0.0123], ["C", 0.6672, 0.6664, 0.0132], ["C", 0.8328, 0.9996, 0.0124], ["C", 0.6658, 0.1651, 0.0129], ["C", 0.8326, 0.4988, 0.0139], ["C", 0.0017, 0.8329, 0.0137], ["C", 0.9983, 0.3298, 0.0136], ["Si", 0.1672, 0.6669, 0.0538], ["Si", 0.3333, 0.9995, 0.053], ["Si", 0.1667, 0.1659, 0.0535], ["Si", 0.3337, 0.4999, 0.0531], ["Si", 0.5001, 0.8337, 0.053], ["Si", 0.4991, 0.3331, 0.0529], ["Si", 0.6664, 0.6665, 0.0533], ["Si", 0.8329, 1.0, 0.053], ["Si", 0.6663, 0.1659, 0.0531], ["Si", 0.8328, 0.4997, 0.0539], ["Si", 0.0006, 0.8335, 0.0537], ["Si", 0.9993, 0.3322, 0.0537], ["C", 0.1667, 0.5, 0.0667], ["C", 0.3333, 0.8333, 0.0667], ["C", 0.1667, 1.0, 0.0667], ["C", 0.3333, 0.3333, 0.0667], ["C", 0.5, 0.6667, 0.0667], ["C", 0.5, 0.1667, 0.0667], ["C", 0.6667, 0.5, 0.0667], ["C", 0.8333, 0.8333, 0.0667], ["C", 0.6667, 1.0, 0.0667], ["C", 0.8333, 0.3333, 0.0667], ["C", 0.0, 0.6667, 0.0667], ["C", 0.0, 0.1667, 0.0667], ["Si", 0.1667, 0.5, 0.107], ["Si", 0.3333, 0.8333, 0.107], ["Si", 0.1667, 1.0, 0.107], ["Si", 0.3333, 0.3333, 0.107], ["Si", 0.5, 0.6667, 0.107], ["Si", 0.5, 0.1667, 0.107], ["Si", 0.6667, 0.5, 0.107], ["Si", 0.8333, 0.8333, 0.107], ["Si", 0.6667, 1.0, 0.107], ["Si", 0.8333, 0.3333, 0.107], ["Si", 0.0, 0.6667, 0.107], ["Si", 0.0, 0.1667, 0.107], ["C", 0.1667, 0.6667, 0.1204], ["C", 0.3333, 0.0, 0.1204], ["C", 0.1667, 0.1667, 0.1204], ["C", 0.3333, 0.5, 0.1204], ["C", 0.5, 0.8333, 0.1204], ["C", 0.5, 0.3333, 0.1204], ["C", 0.6667, 0.6667, 0.1204], ["C", 0.8333, 0.0, 0.1204], ["C", 0.6667, 0.1667, 0.1204], ["C", 0.8333, 0.5, 0.1204], ["C", 0.0, 0.8333, 0.1204], ["C", 0.0, 0.3333, 0.1204], ["Si", 0.1667, 0.6667, 0.1605], ["Si", 0.3333, 0.0, 0.1605], ["Si", 0.1667, 0.1667, 0.1605], ["Si", 0.3333, 0.5, 0.1605], ["Si", 0.5, 0.8333, 0.1605], ["Si", 0.5, 0.3333, 0.1605], ["Si", 0.6667, 0.6667, 0.1605], ["Si", 0.8333, 0.0, 0.1605], ["Si", 0.6667, 0.1667, 0.1605], ["Si", 0.8333, 0.5, 0.1605], ["Si", 0.0, 0.8333, 0.1605], ["Si", 0.0, 0.3333, 0.1605], ["C", 1.0, 0.5, 0.1737], ["C", 0.1667, 0.8333, 0.1737], ["C", 0.0, 0.0, 0.1737], ["C", 0.1667, 0.3333, 0.1737], ["C", 0.3333, 0.6667, 0.1737], ["C", 0.3333, 0.1667, 0.1737], ["C", 0.5, 0.5, 0.1737], ["C", 0.6667, 0.8333, 0.1737], ["C", 0.5, 1.0, 0.1737], ["C", 0.6667, 0.3333, 0.1737], ["C", 0.8333, 0.6667, 0.1737], ["C", 0.8333, 0.1667, 0.1737], ["Si", 1.0, 0.5, 0.2139], ["Si", 0.1667, 0.8333, 0.2139], ["Si", 0.0, 0.0, 0.2139], ["Si", 0.1667, 0.3333, 0.2139], ["Si", 0.3333, 0.6667, 0.2139], ["Si", 0.3333, 0.1667, 0.2139], ["Si", 0.5, 0.5, 0.2139], ["Si", 0.6667, 0.8333, 0.2139], ["Si", 0.5, 1.0, 0.2139], ["Si", 0.6667, 0.3333, 0.2139], ["Si", 0.8333, 0.6667, 0.2139], ["Si", 0.8333, 0.1667, 0.2139], ["C", 0.1667, 0.6667, 0.2273], ["C", 0.3333, 0.0, 0.2273], ["C", 0.1667, 0.1667, 0.2273], ["C", 0.3333, 0.5, 0.2273], ["C", 0.5, 0.8333, 0.2273], ["C", 0.5, 0.3333, 0.2273], ["C", 0.6667, 0.6667, 0.2273], ["C", 0.8333, 0.0, 0.2273], ["C", 0.6667, 0.1667, 0.2273], ["C", 0.8333, 0.5, 0.2273], ["C", 0.0, 0.8333, 0.2273], ["C", 0.0, 0.3333, 0.2273], ["H", 0.1667, 0.6667, 0.2501], ["H", 0.3333, 0.0, 0.2501], ["H", 0.1667, 0.1667, 0.2501], ["H", 0.3333, 0.5, 0.2501], ["H", 0.5, 0.8333, 0.2501], ["H", 0.5, 0.3333, 0.2501], ["H", 0.6667, 0.6667, 0.2501], ["H", 0.8333, 0.0, 0.2501], ["H", 0.6667, 0.1667, 0.2501], ["H", 0.8333, 0.5, 0.2501], ["H", 0.0, 0.8333, 0.2501], ["H", 0.0, 0.3333, 0.2501], ["O", 0.3096, 0.9445, 0.6642], ["O", 0.8953, 0.9021, 0.8659], ["O", 0.2679, 0.959, 0.7595], ["O", 0.5024, 0.0062, 0.9643], ["Ga", 0.1876, 0.923, 0.8982], ["O", 0.6534, 0.3035, 0.6157], ["O", 0.0667, 0.009, 0.9139], ["O", 0.7682, 0.9163, 0.6972], ["O", 0.1118, 0.453, 0.6632], ["O", 0.2469, 0.2918, 0.9156], ["O", 0.5009, 0.2465, 0.7674], ["Si", 0.583, 0.4259, 0.7771], ["Ga", 0.608, 0.18, 0.7414], ["O", 0.3289, 0.6639, 0.9655], ["Ga", 0.4688, 0.1017, 0.6782], ["O", 0.564, 0.4506, 0.8101], ["Ga", 0.7199, 0.8051, 0.8885], ["Si", 0.0851, 0.1617, 0.7983], ["O", 0.3102, 0.2351, 0.7217], ["Ga", 0.8303, 0.4963, 0.9524], ["O", 0.3873, 0.7892, 0.8559], ["Ga", 0.5826, 0.6526, 0.7289], ["O", 0.5162, 0.7703, 0.7376], ["O", 0.7756, 0.6942, 0.723], ["Ga", 0.7812, 0.138, 0.9262], ["O", 0.467, 0.2759, 0.6667], ["O", 0.7448, 0.1991, 0.7651], ["O", 0.9527, 0.8579, 0.6656], ["O", 0.3487, 0.1138, 0.907], ["O", 0.4819, 0.0273, 0.7151], ["O", 0.2842, 0.3495, 0.6604], ["O", 0.8455, 0.6857, 0.6177], ["O", 0.0054, 0.0005, 0.6164], ["O", 0.0101, 0.6989, 0.7617], ["O", 0.8531, 0.6685, 0.9663], ["O", 0.1674, 0.5515, 0.92], ["O", 0.9244, 0.4958, 0.7177], ["Ga", 0.4525, 0.0581, 0.9318], ["Ga", 0.1704, 0.1575, 0.945], ["O", 0.7548, 0.4907, 0.771], ["O", 0.5271, 0.7257, 0.9068], ["Ga", 0.3073, 0.1417, 0.7556], ["O", 0.5232, 0.4925, 0.753], ["O", 0.1104, 0.687, 0.6602], ["Ga", 0.9342, 0.5999, 0.8871], ["O", 0.3223, 0.8766, 0.9157], ["O", 0.53, 0.3902, 0.9084], ["O", 0.5214, 0.0172, 0.6164], ["Ga", 0.4369, 0.6681, 0.8715], ["Si", 0.0154, 0.5206, 0.6495], ["O", 0.1555, 0.323, 0.6139], ["O", 0.1494, 0.3089, 0.9661], ["O", 0.6459, 0.1556, 0.6626], ["O", 0.5084, 0.5174, 0.9637], ["Si", 0.3685, 0.2744, 0.8986], ["Ga", 0.4181, 0.8224, 0.7148], ["Ga", 0.2054, 0.7305, 0.8463], ["Ga", 0.084, 0.2772, 0.648], ["Ga", 0.2378, 0.7257, 0.9408], ["Ga", 0.2361, 0.3221, 0.8488], ["Ga", 0.3198, 0.5248, 0.6806], ["O", 0.0048, 0.108, 0.7153], ["O", 0.7901, 0.0027, 0.903], ["O", 0.1415, 0.7255, 0.8114], ["Ga", 0.9132, 0.8699, 0.7045], ["O", 0.9372, 0.1675, 0.7935], ["O", 0.0074, 0.9909, 0.965], ["O", 0.838, 0.1747, 0.9636], ["Ga", 0.8466, 0.5867, 0.7389], ["O", 0.8669, 0.6829, 0.8225], ["O", 0.633, 0.1696, 0.9124], ["O", 0.1587, 0.812, 0.9648], ["O", 0.812, 0.1766, 0.6159], ["Ga", 0.7929, 0.3382, 0.6924], ["Ga", 0.4781, 0.3626, 0.7036], ["Ga", 0.0724, 0.3989, 0.9448], ["O", 0.4969, 0.5394, 0.6956], ["O", 0.6112, 0.6725, 0.858], ["Ga", 0.9738, 0.0757, 0.8871], ["O", 0.061, 0.0167, 0.8132], ["Si", 0.9057, 0.2876, 0.7786], ["O", 0.0094, 0.5031, 0.6158], ["O", 0.9939, 0.4911, 0.9671], ["O", 0.6813, 0.8392, 0.6187], ["O", 0.1823, 0.8451, 0.6163], ["Ga", 0.3136, 0.784, 0.6462], ["O", 0.8063, 0.1908, 0.7085], ["O", 0.3195, 0.1529, 0.9642], ["O", 0.3301, 0.1831, 0.618], ["O", 0.0746, 0.8667, 0.7175], ["O", 0.2118, 0.3095, 0.8117], ["O", 0.6697, 0.8327, 0.9648], ["Si", 0.6641, 0.1664, 0.6283], ["O", 0.6278, 0.3187, 0.7128], ["Ga", 0.5834, 0.6764, 0.9407], ["O", 0.6719, 0.3408, 0.9658], ["Ga", 0.9976, 0.8672, 0.8375], ["O", 0.7524, 0.4894, 0.8672], ["Ga", 0.681, 0.5661, 0.8389], ["O", 0.1561, 0.1701, 0.7661], ["O", 0.7619, 0.7273, 0.9201], ["Ga", 0.099, 0.4271, 0.8862], ["Si", 0.8684, 0.0913, 0.6958], ["O", 0.928, 0.1356, 0.6637], ["O", 0.3368, 0.6805, 0.6186], ["O", 0.9297, 0.4172, 0.7992], ["O", 0.2164, 0.4517, 0.7146], ["Ga", 0.0998, 0.5183, 0.7297], ["Ga", 0.6671, 0.3507, 0.8977], ["O", 0.039, 0.359, 0.7539], ["Ga", 0.11, 0.8593, 0.6505], ["O", 0.2206, 0.7254, 0.7303], ["Ga", 0.9609, 0.6015, 0.7996], ["O", 0.3509, 0.2633, 0.8646], ["O", 0.0567, 0.559, 0.8671], ["Si", 0.1458, 0.8219, 0.7428], ["O", 0.2784, 0.4893, 0.868], ["O", 0.8425, 0.4613, 0.9156], ["O", 0.0524, 0.2402, 0.8661], ["O", 0.8529, 0.4404, 0.6608], ["O", 0.1396, 0.861, 0.8609], ["O", 0.3803, 0.7253, 0.679], ["Ga", 0.1467, 0.2692, 0.7329], ["O", 0.0261, 0.7487, 0.9132], ["Ga", 0.8432, 0.8464, 0.6329], ["Ga", 0.9397, 0.8295, 0.9382], ["Si", 0.3952, 0.3221, 0.6392], ["O", 0.488, 0.4664, 0.6197], ["O", 0.9674, 0.2854, 0.9145]]}, "definitions": "The barrier for holes is the channel's valence edge less the insulator's, and that for electrons is the insulator's conduction edge less the channel's. By our own rule, the glass's valence edge passes over one filled level for every 20 anions, which in oxides usually puts it 0.2 to 0.7 eV under the highest, and with nitrogen can put it further. Its conduction edge passes over up to as many empty levels that are spread over fewer than ten atoms.", "run_times": ["r²SCAN and HSE06 on the channel's crystal (8 atoms): 8 s on 16 vCPUs (Intel Xeon).", "melt, quench and vibrations of the glass with PET-MAD, 6 runs (117 atoms): 2,373 to 4,207 s each on 4 vCPUs (AMD EPYC).", "r²SCAN relaxation of the glass in the DFT code, 6 runs (117 atoms): 227 to 546 s each on 16 vCPUs (AMD EPYC, Intel Xeon).", "levels of the glass in the DFT code, once with HSE06 and twice with dielectric-dependent PBE0, 6 runs (117 atoms): 322 to 567 s each on 16 vCPUs (AMD EPYC).", "melt and quench of the insulator on the channel with PET-MAD, 10 runs (297 atoms): 1,371 to 3,341 s each on 16 vCPUs (AMD EPYC).", "r²SCAN relaxation of the stack in the DFT code, 10 runs (393 atoms): 191 to 1,178 s each on 16 vCPUs (AMD EPYC, Intel Xeon)."]}